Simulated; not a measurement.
{"formula": "Ca2MgPd4Sn3", "space_group": "P-4m2", "property": "Bader charges", "method": {"name": "r²SCAN, with Bader's analysis of the density", "program": "our DFT code", "known_error": "In our tests on over 100 crystals, our DFT code's and VASP's mean charges of an element differed by 0.01 e in the median, and by about 0.3 e at most, in perchlorates, where our DFT code's match a calculation with all the electrons."}, "notes": ["Sites are numbered by element in the order of the structure's list, and are given only where an element's atoms differ by 0.05 e or more.", "A Bader charge is not an oxidation state: in a salt it's usually smaller, and in an alloy it also counts how the atoms share the space.", "Our own script averages the atoms' charges, and gives any maximum of the density on a bond between two like atoms of a non-metal or metalloid to those atoms.", "Electrons between the atoms, as in an electride, count as an atom's unless the density has a maximum there.", "The values leave out spin–orbit coupling."], "values": {"mean_charges_e": {"Ca": 1.45, "Mg": 1.51, "Pd": -1.12, "Sn": 0.02}, "charges_of_unlike_sites_e": {"Pd1": -0.74, "Pd2": -0.74, "Pd3": -1.5, "Sn1": -0.17, "Sn2": 0.12}, "mean_basin_volumes_Å3": {"Ca": 15.2, "Mg": 7.0, "Pd": 26.6, "Sn": 25.2}}, "structure": {"cell": {"a": 4.445, "c": 11.089}, "sites": [["Ca", "2g", 0, 0.5, 0.2578], ["Mg", "1a", 0, 0, 0], ["Pd", "1c", 0.5, 0.5, 0.5], ["Pd", "1d", 0, 0, 0.5], ["Pd", "2g", 0, 0.5, 0.8647], ["Sn", "1b", 0.5, 0.5, 0], ["Sn", "2g", 0, 0.5, 0.6299]], "relaxed_in": "r²SCAN", "starting_structure": "a calculated one from the Alexandria database"}, "ground_state": {"method": "r²SCAN", "program": "our DFT code", "energy_above_hull_meV_per_atom": 62, "magnetic_order": "none"}, "run_times": {"this_property": ["Our DFT code, r²SCAN single point with Bader charges (10 atoms, 384 k-points): 51 s on 4 vCPUs (Intel Xeon)."]}}